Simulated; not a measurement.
{"formula": "U2(PO4)3", "space_group": "Cc", "property": "relaxed structure and formation energy", "method": {"name": "r²SCAN+U (U = 1 eV on uranium)", "program": "dft", "known_error": "On oxides and halides of Ce and uranium in our tests, it missed measured formation enthalpies by 0.04 eV per atom on average."}, "notes": ["A learned potential took the relaxation's first steps, and DFT finished it. No distortion of lower symmetry was looked for, except any that an order of spins or orbitals brings, so the crystal may be unstable against one.", "The values with spin–orbit coupling rest on a further run, with no atom moved and the spins started along c. All the others leave it out.", "The hull is built from a list of measured and predicted phases of these elements, in the same method. Most of those were relaxed by a learned potential and then loosely by DFT, which in a few left the potential's cell as it was.", "The energies of the metals with a U, and of O₂, F₂ and Cl₂, each have a shift that is fitted to measured formation enthalpies.", "A label such as U1 counts that element's sites, in the structure's order.", "The crystal's structure is within 0.1 Å of space group R3c.", "The moments on uranium are the spins alone, without the orbital moment, which opposes the spin and is usually as large or larger. The real moments on uranium, and their order, may be quite different, or they may vanish.", "Uranium has no stable isotope, so this crystal is radioactive.", "Its two gaps alone don't show whether spin–orbit coupling has inverted the bands.", "The formation energy isn't corrected for spin–orbit coupling.", "In our tests on UO₂, CeO₂ and CeF₃, the gap in r²SCAN+U was about 1 to 3 eV too narrow (against the measured gaps in Chen and Kaltsoyannis, J. Phys. Chem. C 126, 11426, 2022; Lukens et al., Chemical Science, 2023; and Itoh et al., Journal of Luminescence, 2009).", "With spin–orbit coupling a gap in r²SCAN+U is usually too narrow, unless the bands are inverted, so it needn't be nearer the real one than the gap without.", "r²SCAN+U can choose the wrong magnetic order, or give one to a crystal that really has none.", "With a U, an order of the f orbitals can distort a crystal far more than it really does."], "caution": "Some of these results are doubtful; see the notes after them.", "structure": {"cell": {"a": 16.149, "b": 9.263, "c": 9.582, "beta": 124.45}, "sites": [["U", "4a", 0, 0.2494, 0], ["U", "4a", 0.2158, 0.2496, 0.6454], ["P", "4a", 0.116, 0.0333, 0.8278], ["P", "4a", 0.2479, 0.4018, 0.3313], ["P", "4a", 0.4653, 0.1184, 0.8269], ["O", "4a", 0.0482, 0.0591, 0.1725], ["O", "4a", 0.0549, 0.1345, 0.8604], ["O", "4a", 0.0598, 0.3098, 0.483], ["O", "4a", 0.1564, 0.3324, 0.178], ["O", "4a", 0.1832, 0.0656, 0.4845], ["O", "4a", 0.1876, 0.1219, 0.8016], ["O", "4a", 0.2443, 0.4326, 0.8047], ["O", "4a", 0.2458, 0.3758, 0.4899], ["O", "4a", 0.344, 0.3416, 0.361], ["O", "4a", 0.3721, 0.1907, 0.8051], ["O", "4a", 0.4644, 0.1452, 0.6698], ["O", "4a", 0.4648, 0.0421, 0.3578]], "relaxed_in": "r²SCAN+U (U = 1 eV on uranium)", "before_relaxation": {"source": "a guess, made by putting other elements into another crystal's structure, and relaxing or resizing it with learned potentials", "space_group": "R-3c", "cell": {"a": 9.292, "c": 23.435}, "sites": [["U", "12c", 0, 0, 0.1422], ["P", "18e", 0.2815, 0, 0.25], ["O", "36f", 0.0308, 0.2009, 0.1978], ["O", "36f", 0.0341, 0.2144, 0.9069]]}}, "values": {"formation_energy_eV_per_atom": -2.959, "energy_above_hull_meV_per_atom": 0, "band_gap_eV": 0.74, "gap_is_direct": false, "least_direct_gap_eV": 0.77, "density_g_per_cm3": 4.28, "volume_Å3_per_atom": 17.38, "magnetic_order": "ferromagnetic", "kind_of_order_is_decided_in_this_method": false, "net_moment_μB_per_formula_unit": 3.0, "band_gap_with_spin_orbit_eV": 0.36, "dimensions_of_bonding": 3, "is_polar": true, "nearest_neighbours_Å": {"P–O": 1.52, "U–O": 2.15}, "neighbours": {"U1": "6 O (2 at 2.23, 3 at 2.24 and 1 at 2.25 Å) [UO₆ octahedron, angles 86 to 99°]", "U2": "6 O (5 at 2.15 and 1 at 2.16 Å) [UO₆ octahedron]", "P1, P2 and P3": "4 O at 1.52 to 1.56 Å", "O1, O2, O3, O4, O5, O6, O7, O8, O9, O10, O11 and O12": "1 P at 1.52 to 1.56 Å and 1 U at 2.15 to 2.25 Å"}, "lowest_mixture_of_other_formulas": [{"formula": "UP2O7", "space_group": "Pna2_1", "share_of_atoms": 0.588, "formation_energy_eV_per_atom": -2.893, "structure_is_from": "the Materials Project"}, {"formula": "UO(PO4)", "space_group": "C2/c", "share_of_atoms": 0.412, "formation_energy_eV_per_atom": -3.037, "structure_is_by_analogy": true}], "energy_above_that_mixture_meV_per_atom": -6}, "notes_on_the_results": {"notes": ["The crystal's relaxation began in space group R-3c with 34 atoms in the primitive cell, and didn't keep that symmetry.", "Through its 6 O, each U shares corners with 6 P. Through its 4 O, each P shares corners with 4 U.", "The formation energy is relative to uranium's fitted energy, black P (measured enthalpies usually start from red P or else from white P, which lies higher) and O₂'s fitted energy.", "No other structure of this formula was found to lie lower.", "The magnetic order is undecided, since no other order was obtained on this structure.", "Occupations of the f shells' natural orbitals, out of 1 for each spin, with U = 1 eV on uranium: U2, majority 0.99, 0.19 × 3, 0.09 × 2, 0.08 and minority 0.15, 0.14 × 2, 0.08 × 3, 0.00; U1, majority 0.99 × 2, 0.10 × 2, 0.06, 0.05, 0.04 and minority 0.08 × 2, 0.07, 0.04 × 2, 0.03, 0.00. These 5f orbitals are found without spin–orbit coupling, which would mix them, so the real states are combinations of them.", "The electrons with a U may settle in several states, and this is the lowest that a search found in this cell. The orbitals with a U have less symmetry than the starting structure, and the atoms were free to follow.", "The band gap is indirect, from Γ to the zone-boundary point k = (1, 0, 0). Both edges of the gap belong to the majority spin. The least direct gap within one spin lies at Γ. Here k is in the reciprocal axes of the conventional cell."]}, "run_times": {"relaxation_and_ground_state": ["The learned potential PET-OMat, first guess at the structure, which DFT may not use (34 atoms): 14 s on 4 vCPUs (AMD EPYC).", "r²SCAN+U single point, 4 runs (34 atoms, spin-polarised): from 59 s (2×2×2 k-mesh, light settings) to 3.0 min (16 k-points) on 4 vCPUs (Intel Xeon), summing to 8.8 min.", "r²SCAN+U single point, 33 runs: from 12 s (34 atoms, 36 k-points, light settings) to 9.3 min (34 atoms, 16 k-points, spin-polarised) on 16 vCPUs, summing to 73 min.", "r²SCAN+U search for the lowest filling of the orbitals, 4 runs (34 atoms, spin-polarised, light settings): from 2.3 min to 16 min (both of those: 9 k-points) on 4 vCPUs (Intel Xeon), summing to 38 min.", "r²SCAN+U relaxation, 11 runs (34 atoms, spin-polarised): from 2.2 min (4×4×4 k-mesh, 2 steps) to 53 min (4×4×4 k-mesh, 19 steps) on 16 vCPUs, summing to 2.8 h.", "r²SCAN+U relaxation (34 atoms, 72 k-points, spin-polarised, 28 steps): 93 min on 32 vCPUs (Intel Xeon).", "r²SCAN+U relaxation, with its SCF unconverged (34 atoms, 72 k-points, spin-polarised): 12 min on 16 vCPUs (Intel Xeon).", "r²SCAN+U single point with band energies, 3 runs (34 atoms, spin-polarised): from 60 s (3×3×3 k-mesh, bands at 13 k-points) to 2.1 min (72 k-points, bands at 77 k-points) on 16 vCPUs (AMD EPYC), summing to 4.4 min.", "r²SCAN+U+SOC single point with band energies (34 atoms, 3×3×3 k-mesh, bands at 13 k-points): 12 min on 16 vCPUs (Intel Xeon).", "r²SCAN+U+SOC single point with band energies (34 atoms, 3×3×3 k-mesh, with a search for the band edges over many further k-points): 41 min on 32 vCPUs (Intel Xeon).", "Together these used 146 vCPU-hours."]}}